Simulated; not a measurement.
{"formula": "FeBO3", "space_group": "P6_3/mmc", "property": "band gap", "method": {"name": "HSE06, without phonons or spin–orbit coupling", "program": "dft", "known_error": "In our tests on 44 magnetic insulators of 3d metals, HSE06 missed the measured gap, mostly an edge of absorption, by 0.7 eV on average, and was usually too wide."}, "notes": ["Whether the gap is direct is judged in the zone of the magnetic cell, which is twice as large as the crystal's primitive cell and folds its bands.", "Excitations within a partly filled d shell can absorb light far below this gap.", "The remaining notes are on the crystal's structure and ground state.", "r²SCAN+U can choose the wrong magnetic order, or give one to a crystal that really has none."], "caution": "The crystal's structure or ground state is in some doubt; see the notes after the results.", "values": {"band_gap_eV": 2.95, "gap_type": "indirect, but nearly direct", "least_direct_gap_eV": 2.96, "sizes_of_the_largest_moments_within_atomic_spheres_μB": {"Fe": 4.08}}, "measured": ["Measured on FeBO3 (R-3c): ordered moment 4.7 μB (for Fe, at 77 K).", "Measured on FeBO3 (R-3c): ordered moment 4.7 μB (for Fe, 77 K)."], "structure": {"cell": {"a": 4.96, "c": 5.406}, "sites": [["Fe", "2a", 0, 0, 0], ["B", "2c", "1/3", "2/3", 0.25], ["O", "6h", 0.1737, 0.3474, 0.25]], "relaxed_in": "r²SCAN+U (U = 2.5 eV on Fe)", "starting_structure": "a calculated one from the Alexandria database"}, "ground_state": {"method": "r²SCAN+U", "program": "dft", "energy_above_hull_meV_per_atom": 148, "band_gap_eV": 1.83, "magnetic_order": "antiferromagnetic"}, "notes_on_the_results": {"notes": ["The remaining notes are on the crystal's structure and ground state.", "The crystal lies 148 meV per atom above another structure of this formula, a measured one (COD 1511131) in space group R-3c.", "A non-collinear magnetic order, of which none was calculated, is likely to be lower."]}, "run_times": {"this_property": ["HSE06 single point with band energies (20 atoms, 32 k-points, bands at 2 k-points, spin-polarised): 33 s on 16 vCPUs (AMD EPYC)."]}}